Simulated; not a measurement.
{"series": "Ni adatoms on faces of Ni", "what_changes": "the face", "about": "These values are gathered from the members' own records, and the series may have further members that aren't given here. A pair of members is compared in the methods that have both. The methods disagree on it if two put it in opposite orders, each by more than any stated margin, and it's otherwise too close to tell if one is within that margin. Signs are counted likewise. A percentage is null where the mean size is within the margin. Agreement between methods doesn't show that they're right.", "quantities": [{"quantity": "barrier for hopping, in the easiest direction, in eV", "methods_and_checks": ["Plane-wave PAW in the DFT code. Sites and paths were searched on a learned potential that was corrected to each member's first method, and were converged in every semilocal one, while any hybrid's values are single points. A barrier for hopping is the highest saddle on the lowest route that was found from the adatom's lowest site to a copy of it, less that site's energy. On flat faces, mostly of metals, r²SCAN+rVV10's barriers have a median error of 26% against 87 measurements, which misses our mark of 20%."], "members": [{"member": "Ni(100)", "RPBE": 0.703, "r²SCAN+rVV10": 0.759}, {"member": "Ni(110)", "RPBE": 0.324, "r²SCAN+rVV10": 0.361}, {"member": "Ni(111)", "RPBE": 0.096, "r²SCAN+rVV10": 0.096}], "agreement": {"margin": 0.02, "r²SCAN+rVV10 against RPBE": {"on_each_member's_sign": {"agree": 3, "disagree": 0}, "on_each_pair's_order": {"agree": 3, "disagree": 0}, "mean_difference": 0.031, "mean_absolute_difference_as_percent_of_the_mean_size": 8.3, "mean_absolute_difference_in_changes_between_members_as_percent_of_their_mean_size": 9.2}}}, {"quantity": "barrier for exchange with a surface atom, in eV", "methods_and_checks": ["Plane-wave PAW in the DFT code. Sites and paths were searched on a learned potential that was corrected to each member's first method, and were converged in every semilocal one, while any hybrid's values are single points. In an exchange the adatom takes a surface atom's place, and that atom becomes the adatom. On flat faces, mostly of metals, r²SCAN+rVV10's barriers have a median error of 26% against 87 measurements, which misses our mark of 20%."], "members": [{"member": "Ni(100)", "RPBE": 1.044, "r²SCAN+rVV10": 1.181}, {"member": "Ni(110)", "RPBE": 0.453, "r²SCAN+rVV10": 0.461}], "agreement": {"margin": 0.02, "r²SCAN+rVV10 against RPBE": {"on_each_member's_sign": {"agree": 2, "disagree": 0}, "on_each_pair's_order": {"agree": 1, "disagree": 0}, "mean_difference": 0.0725, "mean_absolute_difference_as_percent_of_the_mean_size": 9.7, "mean_absolute_difference_in_changes_between_members_as_percent_of_their_mean_size": 21.8}}}, {"quantity": "adsorption energy, in eV", "methods_and_checks": ["Plane-wave PAW in the DFT code. Sites and paths were searched on a learned potential that was corrected to each member's first method, and were converged in every semilocal one, while any hybrid's values are single points. An adsorption energy is from the clean slab and the free atom, and is negative where the atom binds. Against 26 measured adsorption energies of metal atoms, nearly all on metals, r²SCAN+rVV10's median error is 26% (0.53 eV; always guessing the measured median gives 15%), and it binds too strongly in 21. That misses our mark of 10%."], "members": [{"member": "Ni(100)", "RPBE": -3.522, "r²SCAN+rVV10": -4.167}, {"member": "Ni(110)", "RPBE": -3.743, "r²SCAN+rVV10": -4.171}, {"member": "Ni(111)", "RPBE": -3.113, "r²SCAN+rVV10": -3.606}], "agreement": {"margin": 0.02, "r²SCAN+rVV10 against RPBE": {"on_each_member's_sign": {"agree": 3, "disagree": 0}, "on_each_pair's_order": {"agree": 2, "disagree": 0, "too_close_to_tell": 1}, "mean_difference": -0.522, "mean_absolute_difference_as_percent_of_the_mean_size": 15.1, "mean_absolute_difference_in_changes_between_members_as_percent_of_their_mean_size": 34.4}}}]}